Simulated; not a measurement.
{"formula": "MgCoGa3", "space_group": "Pnma", "property": "orbital make-up of the electronic states", "method": {"name": "r²SCAN, with Löwdin's projections of the states", "program": "our DFT code", "known_error": "In our tests on 61 crystals, our DFT code and VASP agreed within 0.05 eV on a centre and 1 point on a share nine times in ten, but another choice of orbitals often changes a share by 10 to 60% of itself, and typically moves a centre by 0.1 eV, or by 0.3 for an early metal's d and 0.7 for a metal's p."}, "notes": ["Our DFT code projects the states on free atoms' orbitals, made orthogonal by Löwdin's method, and our own script averages over energy, so counts and shares are approximate.", "A shell's centre is the mean energy of the middle 80% of its filled states, over all its element's atoms, and its marks are the means around their 10% and 90% points. Its count includes its share of the bonds, so a formally empty shell has one too.", "Energies are from the Fermi level, and states are counted down to −12 eV, or −17 for Ga 4s and Ga 4p. A shell may have gaps between its marks, so its centre is a mean and needn't be a level. Weight in a distant band can pull a mark far out, and the centre too.", "Densities of states are of both spins, and are converged to about 5%, except beside narrow peaks and in dips. Those at the Fermi level are averaged over about 0.1 eV, so beside a steep edge they take in its tail.", "The rest of the states lies in shells that aren't named, such as most elements' outer s, or in no orbital, as between the atoms. Most metals' empty p shells aren't projected on, so their neighbours' counts and shares take in part of that weight.", "The remaining notes are on the crystal's structure and ground state.", "r²SCAN puts the magnetic metals Cr, Fe and Co too low in energy beside many of their compounds, so one that has been made can seem unstable, most of all where that element is among its competing phases."], "caution": "The crystal's structure or ground state is in some doubt; see the notes after the results.", "structure": {"cell": {"a": 8.084, "b": 3.827, "c": 10.27}, "sites": [["Mg", "4c", 0.1805, 0.25, 0.0102], ["Co", "4c", 0.1376, 0.25, 0.6439], ["Ga", "4c", 0.0472, 0.25, 0.4194], ["Ga", "4c", 0.334, 0.25, 0.2865], ["Ga", "4c", 0.4158, 0.25, 0.7081]], "relaxed_in": "r²SCAN", "starting_structure": "a calculated one from the Alexandria database"}, "values": {"filled_shells": {"Co 3d": {"electrons_per_atom": 8.1, "centre_eV": -1.56, "lower_mark_eV": -3.1, "upper_mark_eV": -0.5}, "Ga 4s": {"electrons_per_atom": 1.2, "centre_eV": -6.44, "lower_mark_eV": -10.2, "upper_mark_eV": -2.2}, "Ga 4p": {"electrons_per_atom": 2.4, "centre_eV": -3.75, "lower_mark_eV": -8.5, "upper_mark_eV": -0.7}}, "states_at_the_fermi_level_per_eV_per_atom": 0.55, "mean_states_per_eV_per_atom_in_ranges_from_the_fermi_level": {"−1.5 to 0 eV": 0.78, "−0.3 to 0 eV": 0.61, "0 to 0.3 eV": 0.42, "0 to 1.5 eV": 0.32}, "shares_at_the_fermi_level_percent": {"Ga 4p": 43, "Co 3d": 42, "Ga 4s": 6, "the rest": 8}, "states_at_the_fermi_level_per_eV_per_atom_of_its_element": {"Co 3d": 1.16, "Ga 4s": 0.056, "Ga 4p": 0.39}}, "ground_state": {"method": "r²SCAN", "program": "our DFT code", "energy_above_hull_meV_per_atom": 85, "magnetic_order": "none"}, "notes_on_the_results": {"notes": ["Within 1.5 eV of the Fermi level the density of states, per eV and atom and averaged over about 0.1 eV, is highest (1.21) at −1.35 eV. It stays above half of that from −2.53 to −1.18 eV, which reaches beyond those 1.5 eV. Within 1.5 eV of the Fermi level it is lowest (0.24) at +0.55 eV.", "The remaining notes are on the crystal's structure and ground state.", "Started from a learned potential's guess instead, DFT relaxes the crystal into another form, with space group Pnma and 15.81 Å³ per atom, which is 4 meV per atom lower."]}, "run_times": {"this_property": ["Our DFT code, r²SCAN single point with density of states (20 atoms, 180 k-points, 952-point k-mesh for the density of states): 1.7 min on 16 vCPUs (Intel Xeon)."]}}